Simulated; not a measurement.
{"formula": "Fe3Ni20B6", "space_group": "Fm-3m", "property": "magnetic moments under pressure", "method": {"name": "r²SCAN, from cells of slightly less and more volume with the shape and atoms relaxed, at 0 K", "program": "dft", "known_error": "In our tests of r²SCAN on three strongly magnetic metals, the net moment's fall with pressure was within 12% of the measured one in two of them, but three times too small in YFe₂, and in 29 crystals whose d ln m/d ln V was 1 or more, another meta-GGA found no magnetic order in half, and typically differed by a factor of two in the rest."}, "notes": ["The remaining notes are on the crystal's structure and ground state.", "r²SCAN can give a metal moments that are too large, or that the real one lacks, and can choose the wrong order."], "structure": {"cell": {"a": 10.371}, "sites": [["Fe", "4a", 0, 0, 0], ["Fe", "8c", 0.25, 0.25, 0.25], ["Ni", "32f", 0.382, 0.382, 0.382], ["Ni", "48h", 0, 0.1694, 0.1694], ["B", "24e", 0.2724, 0, 0]], "relaxed_in": "r²SCAN", "starting_structure": "a calculated one from the Materials Project"}, "values": {"log_moment_slope_with_log_volume": 0.7, "hydrostatic_bulk_modulus_GPa": 242}, "ground_state": {"method": "r²SCAN", "program": "dft", "energy_above_hull_meV_per_atom": 0, "magnetic_order": "ferromagnetic"}, "notes_on_the_results": {"notes": ["With 2% less and more volume (steps of 0.02 in ln V), and the shape and atoms relaxed, in the same magnetic order, the pressure changes by +5.06 and −4.61 GPa, which is a bulk modulus of 242 GPa.", "The integral of the spin density's size, which is 0.59 μB per atom, changes by −1.36% when squeezed and by +1.43% when stretched, so d ln m/d ln V is 0.70. The net moment changes by −0.175 and +0.185 μB per formula unit."]}, "run_times": {"this_property": ["r²SCAN relaxation in a fixed cell, 3 runs (29 atoms, 7×7×7 k-mesh, spin-polarised): from 34 s (4 steps) to 48 s (3 steps) on 16 vCPUs (AMD EPYC), summing to 2.1 min."]}}